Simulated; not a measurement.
{"formula": "Yb3Ni", "space_group": "Pnma", "property": "Bader charges", "method": {"name": "r²SCAN, with Bader's analysis of the density", "program": "our DFT code", "known_error": "In our tests on over 100 crystals, our DFT code's and VASP's mean charges of an element differed by 0.01 e in the median, and by about 0.3 e at most, in perchlorates, where our DFT code's match a calculation with all the electrons."}, "notes": ["A Bader charge is not an oxidation state: in a salt it's usually smaller, and in an alloy it also counts how the atoms share the space.", "Our own script averages the atoms' charges, and gives any maximum of the density on a bond between two like atoms of a non-metal or metalloid to those atoms.", "Electrons between the atoms, as in an electride, count as an atom's unless the density has a maximum there.", "The values leave out spin–orbit coupling.", "The remaining notes are on the crystal's structure and ground state.", "r²SCAN binds trivalent Yb too weakly, by about 0.6 eV for each Yb atom beyond its usual error, and divalent YbCl₂ by 0.4, in our tests against measurement. It also puts Yb's filled 4f levels too high, which narrows the gap of a compound of divalent Yb or closes it."], "caution": "The crystal's structure or ground state is in some doubt; see the notes after the results.", "values": {"mean_charges_e": {"Yb": 0.71, "Ni": -2.12}, "mean_basin_volumes_Å3": {"Yb": 24.4, "Ni": 31.0}}, "structure": {"cell": {"a": 7.252, "b": 9.226, "c": 6.227}, "sites": [["Yb", "4c", 0.0399, 0.25, 0.1411], ["Yb", "8d", 0.1735, 0.0652, 0.6619], ["Ni", "4c", 0.3792, 0.25, 0.9504]], "relaxed_in": "r²SCAN", "starting_structure": "a calculated one from the Materials Project"}, "ground_state": {"method": "r²SCAN", "program": "our DFT code", "energy_above_hull_meV_per_atom": 0, "magnetic_order": "none"}, "notes_on_the_results": {"notes": ["The remaining notes are on the crystal's structure and ground state.", "Spin–orbit coupling takes the ground state's density of states at the Fermi level from 0.89 to 4.74 per eV per atom. So large a change may come from a sharp peak, and is then unreliable."]}, "run_times": {"this_property": ["Our DFT code, r²SCAN single point with Bader charges (16 atoms, 240 k-points): 71 s on 16 vCPUs (Intel Xeon)."]}}